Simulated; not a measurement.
{"formula": "SrBi2Sb", "space_group": "P4/mmm", "property": "optical response and colour of a metal", "method": {"name": "r²SCAN+rVV10", "program": "dft", "known_error": "In our tests on 21 metals, its reflectance near 633 nm missed the measured one by 4 percentage points in the median, but by 19 to 28 in copper, TiN and AuAl₂, and in an earlier test by 38 in VN."}, "notes": ["The spectrum is that of independent particles, without local fields or spin–orbit coupling. The free electrons' damping isn't calculated, but taken as 0.1 eV. The transitions between bands are smeared by 0.1 eV, and their lifetimes, which would smooth peaks and dips, are left out.", "A reflectance is a flat surface's at normal incidence, and the colour is that of its mirror reflection in daylight. They and ε are means over polarisations. The film is free-standing and has that mean ε, and the sunlight is AM1.5G. The sphere is far smaller than the wavelength, and a value for a range is a mean over photon energy.", "The lowest plasmon is taken as the first energy at which ε₁ rises through zero with an ε₂ under 2, or under 5 if that zero is sharp. The strongest peak of energy loss can lie far higher. Over 8 eV ε₁ often grazes zero, so the plasmon can be many eV wide, and another zero could have counted. Its energy hasn't been tested against measurement."], "values": {"unscreened_plasma_energy_of_free_electrons_eV": 6.82, "least_unscreened_plasma_energy_over_polarisations_eV": 6.65, "polarisation_of_plasmon_and_onset": "none, as they are those of the mean ε", "lowest_plasmon_eV": 13.36, "interband_onset_eV": null, "reflectance_percent": {"450 nm": 73, "550 nm": 76, "633 nm": 79, "650 nm": 79}, "permittivity_at_633_nm": {"ε1": -22, "ε2": 17}, "interband_ε2": {"0.5 eV": 76, "0.75 eV": 63, "1 eV": 45, "1.25 eV": 37, "1.5 eV": 33, "2 eV": 15, "3 eV": 6.5, "5 eV": 4.3}, "plasmonic_quality_−ε1/ε2_at_633_nm": 1.3, "colour_CIELAB": {"L*": 90, "a*": 1, "b*": 3, "C*": 3}, "sunlight_absorbed_by_an_opaque_piece_percent": 22, "daylight_through_a_10_nm_film_percent": 24, "width_of_hyperbolic_range_eV": 0.0, "absorption_of_a_small_sphere_in_water_um2_per_um3": {"400 to 700 nm": 14, "700 to 1350 nm": 2.5}, "mean_interband_ε2_from_800_to_2500_nm": 49}, "structure": {"cell": {"a": 4.876, "c": 5.161}, "sites": [["Sr", "1a", 0, 0, 0], ["Bi", "2e", 0, 0.5, 0.5], ["Sb", "1c", 0.5, 0.5, 0]], "relaxed_in": "r²SCAN+rVV10", "starting_structure": "a calculated one from the Alexandria database"}, "ground_state": {"method": "r²SCAN+rVV10", "program": "dft", "energy_above_hull_meV_per_atom": 89, "magnetic_order": "none"}, "notes_on_the_results": {"notes": ["The free electrons' plasma energy is 6.82 eV (6.7 across c and 7.2 along c). With the transitions between bands, the lowest plasmon lies at 13.36 eV, where the mean ε₁ rises through zero and ε₂, with the free electrons' part, is 0.56.", "Up to 8 eV, the mean ε₂ of the transitions between bands has a local peak of 5.9 at 6.0 eV. It is already over 1 at 0.3 eV, the lowest energy that is looked at, so no onset is given. A clear window, in which it stays under 1 just above the plasmon, is looked for only where the plasmon lies under 5 eV.", "At 633 nm, depending on the polarisation, it reflects 78% across c and 81% along c, a contrast of 2 points by the unrounded values.", "The absorption of a small sphere of it in water has no strong, clear peak between 0.5 and 5 eV, but rises to 110 μm² per μm³ by 5 eV. The sphere's plasmon needs ε₁ near −3.5 and a small ε₂."]}, "run_times": {"this_property": ["r²SCAN+rVV10 single point with independent-particle optics (4 atoms, 490 k-points, 245-point k-mesh for the optics, 68 bands, k·p interpolation between the k-points): 40 s on 4 vCPUs (AMD EPYC)."]}}